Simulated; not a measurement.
{"material": "Zn(0001) on TiO₂(110) (rutile structure)", "family": "metal films on oxides and halides", "design": {"metal": "Zn(0001)", "substrate": "TiO2(110)"}, "interface": "Zn(0001) on TiO₂(110) (rutile structure)", "metal_structure": "hcp", "model": "A clean film on a clean face, at 0 K. It is strained to a common cell with at least six of its atoms to a layer, and never to a smaller one or a multiple of that, even where the two lattices match, so it usually meets the face at many different sites. The work of adhesion is the work to part them, or twice the metal's surface energy if that is less. The contact angle follows from it by the Young–Dupré equation.", "method": "r²SCAN+rVV10 with PAW, in the DFT code. The film was then moved to slabs of six and of seven layers, relaxed beforehand in the face's smallest cell. The work to part is the mean on those two, and the DFT structure and the distances are on seven layers. The ceramic's surface energy is the mean for slabs of six and of seven layers, which give 0.87 and 0.96 J/m², by r²SCAN+rVV10, with its own PAW datasets and a smooth cutoff centred on 540 eV. Those two had every atom free, 0.05 eV of smearing and a dipole correction. Each material's crystal, the ceramic's surface energy, the metal's and an insulator's band edges were calculated once beforehand, and aren't among this design's timed runs. The crystals and edges are from the DFT code, and a surface energy whose method isn't given above is from the DFT code.", "check_against_measurements": {"summary": "The work of adhesion was compared with published wetting, mostly read at second hand (Harding 1970, Ogino 1973, Li 1992, Gladkikh 2015, and others). Nearly all is of liquid drops, whose works were divided by 0.78, the median ratio of the liquids' measured tensions to the calculated surface energies. On 46 pairs, changes were 0.73 J/m² off, against 0.84 for predicting none, but changes of substrate alone were no better than predicting none, and Fe, Co and Ni on silica came out about 1 J/m² too low. So the least change is supported only for a change of metal. A single contact angle, fitted to all pairs, does better, at 0.60. Pairs that reacted in the laboratory were left out, though some are allowed here, such as Ti on MgO. The angle was not scored, and the height and the barrier are unchecked. Three pairs that were found later, on Y₂O₃ and BaTiO₃, were missed by 0.4 to 0.6 J/m², and leave those figures nearly as they are. Only 16 of the listed crystals were compared, so the rest are unchecked, as are films of Sb, Bi and compounds.", "properties": {"work of adhesion": {"bar": "missed, with an error in a change of 0.73 J/m² where at most 0.45 was allowed, and 73% of signs right where 80% were needed", "least_change_taken_as_resolved": "0.8 J/m²"}}, "failed": {"a work of adhesion's change between two substrates": "an error in a change of 0.68 J/m², against a bar of 0.45 and 0.60 for predicting no change"}}, "warnings": ["There is no Hubbard U, and no spin unless the metal is a magnet, so electrons that pass to the oxide's cations are poorly described."], "caution": "Some of these results are doubtful; see the notes after them.", "work_of_adhesion_J_per_m2": 0.61, "work_to_part_J_per_m2": 0.61, "work_to_part_before_sides_relax_J_per_m2": null, "work_to_part_by_PET_MAD_J_per_m2": null, "given_back_as_sides_relax_J_per_m2": null, "contact_angle_degrees": 87, "metal_surface_energy_J_per_m2": 0.58, "ceramic_surface_energy_mean_of_both_faces_J_per_m2": 0.91, "first_layer_above_highest_ceramic_atom_angstrom": 2.32, "first_layer_to_nearest_ceramic_atom": {"Zn–O": {"least_angstrom": 2.03, "mean_angstrom": 3.04, "film_atoms": 13, "film_atoms_near_the_least": 4, "near_means_within_angstrom": 0.35}, "Zn–Ti": {"least_angstrom": 3.36, "mean_angstrom": 3.85, "film_atoms": 13, "film_atoms_near_the_least": 4, "near_means_within_angstrom": 0.35}}, "in_the_top_angstrom_of_a_cell_of_the_bare_face": "1 O", "area_angstrom2": 76.5, "film_principal_strains": [0.0316, -0.0381], "angle_as_laid_between_film_shortest_in_plane_bond_and_face_shortest_repeat_degrees": 11.3, "k_mesh": [4, 3, 1], "electron_barrier_with_HSE06_edges_eV": null, "ceramic_HSE06_gap_on_its_mesh_eV": 3.39, "barrier_range_over_the_middle_atoms_eV": null, "barrier_definition": "The bulk's HSE06 conduction edge, lined up on the electrostatic potential at the slab's middle atoms, less the slab's r²SCAN+rVV10 Fermi level. The range is the span of those atoms' line-ups. That span is between single sites of a thin, relaxed slab, and isn't the mean's error. In 173 test designs the innermost atoms alone moved the mean by at most about 0.25 eV.", "bulk_HSE06_and_r2SCAN_edges_seconds_on_16_CPUs": 7, "structure_relaxed_by_PET_MAD": {"cell_angstrom": [[-6.482, 2.952, 0.0], [-6.482, -8.855, 0.0], [0.0, 0.0, 29.876]], "elements": ["O", "O", "O", "O", "Ti", "Ti", "Ti", "Ti", "Ti", "Ti", "Ti", "Ti", "O", "O", "O", "O", "O", "O", "O", "O", "O", "O", "O", "O", "O", "O", "O", "O", "Ti", "Ti", "Ti", "Ti", "Ti", "Ti", "Ti", "Ti", "O", "O", "O", "O", "O", "O", "O", "O", "O", "O", "O", "O", "O", "O", "O", "O", "Ti", "Ti", "Ti", "Ti", "Ti", "Ti", "Ti", "Ti", "O", "O", "O", "O", "O", "O", "O", "O", "O", "O", "O", "O", "Zn", "Zn", "Zn", "Zn", "Zn", "Zn", "Zn", "Zn", "Zn", "Zn", "Zn", "Zn", "Zn", "Zn", "Zn", "Zn", "Zn", "Zn", "Zn", "Zn", "Zn", "Zn", "Zn", "Zn", "Zn", "Zn", "Zn", "Zn", "Zn", "Zn", "Zn", "Zn", "Zn", "Zn", "Zn", "Zn", "Zn", "Zn", "Zn", "Zn", "Zn", "Zn", "Zn", "Zn", "Zn", "Zn", "Zn", "Zn", "Zn", "Zn", "Zn", "Zn"], "positions_angstrom": [[-9.721, -5.894, 5.5], [-9.721, -2.942, 5.5], [-3.239, 0.01, 5.5], [-3.239, -2.942, 5.5], [-6.48, -5.902, 6.844], [-6.48, -2.95, 6.844], [-12.962, -5.902, 6.844], [-6.48, 0.002, 6.844], [-9.721, -4.412, 6.58], [-3.239, -4.412, 6.58], [-9.721, -7.364, 6.58], [-3.239, -1.46, 6.58], [-11.76, -4.42, 6.556], [-5.279, -4.42, 6.556], [-5.279, 1.484, 6.556], [-5.279, -1.468, 6.556], [-7.681, -4.42, 6.554], [-7.681, -1.468, 6.554], [-7.681, -7.371, 6.554], [-1.199, -1.468, 6.554], [-9.721, -5.902, 8.021], [-9.721, -2.95, 8.021], [-3.239, 0.001, 8.021], [-3.239, -2.95, 8.021], [-6.482, -5.902, 8.69], [-6.482, -2.95, 8.69], [-6.482, -8.854, 8.69], [-6.482, 0.002, 8.69], [-9.723, -5.904, 9.963], [-9.723, -2.952, 9.963], [-3.241, 0.0, 9.963], [-3.241, -2.952, 9.963], [-6.482, -4.428, 9.963], [-6.482, -1.476, 9.963], [-6.482, -7.38, 9.963], [-6.482, 1.476, 9.963], [-8.454, -4.428, 9.963], [-8.454, -1.476, 9.963], [-8.454, -7.38, 9.963], [-1.972, -1.476, 9.963], [-10.991, -4.428, 9.963], [-4.509, -4.428, 9.963], [-4.509, 1.476, 9.963], [-4.509, -1.476, 9.963], [-6.48, -5.904, 11.286], [-6.473, -2.953, 11.282], [-6.486, -8.855, 11.282], [-6.48, 0.0, 11.289], [-9.716, -5.913, 12.011], [-9.724, -2.946, 12.01], [-3.224, -0.006, 12.043], [-3.254, -2.947, 12.036], [-6.475, -5.904, 13.11], [-6.474, -2.95, 13.102], [-6.479, -8.855, 13.102], [-6.48, 0.002, 13.111], [-9.716, -4.418, 13.368], [-3.242, -4.411, 13.248], [-9.711, -7.37, 13.258], [-3.238, -1.459, 13.443], [-11.743, -4.43, 13.421], [-5.249, -4.431, 13.432], [-5.255, 1.482, 13.403], [-5.259, -1.482, 13.454], [-7.69, -4.43, 13.425], [-7.7, -1.484, 13.4], [-7.704, -7.379, 13.437], [-1.216, -1.472, 13.453], [-9.73, -5.883, 14.55], [-9.698, -2.969, 14.547], [-3.302, 0.028, 14.586], [-3.176, -2.979, 14.577], [-15.54, -9.32, 16.433], [-17.905, -10.209, 17.271], [-12.366, -6.415, 17.181], [-14.937, -7.05, 17.39], [-17.523, -7.696, 17.369], [-20.048, -8.413, 17.206], [-9.511, -3.039, 16.502], [-11.894, -3.907, 17.194], [-14.47, -4.563, 17.278], [-16.874, -5.419, 16.445], [-13.014, -8.88, 17.196], [-13.847, -2.104, 17.037], [-9.93, -5.789, 16.519], [-14.473, -8.435, 19.686], [-16.961, -9.124, 19.602], [-11.468, -5.25, 19.654], [-13.977, -5.9, 19.644], [-16.48, -6.583, 19.648], [-19.006, -7.282, 19.605], [-15.023, -10.939, 19.635], [-11.005, -2.758, 19.634], [-13.518, -3.391, 19.612], [-15.991, -4.034, 19.636], [-11.959, -7.749, 19.556], [-19.558, -9.78, 19.63], [-9.147, -4.488, 18.841], [-15.496, -9.501, 22.006], [-17.989, -10.182, 22.006], [-12.504, -6.322, 22.006], [-14.997, -7.004, 22.006], [-17.49, -7.685, 22.006], [-19.983, -8.366, 22.006], [-9.513, -3.144, 22.006], [-12.006, -3.825, 22.006], [-14.499, -4.506, 22.006], [-16.992, -5.187, 22.006], [-13.003, -8.82, 22.006], [-14.0, -2.008, 22.006], [-10.011, -5.641, 22.006], [-14.499, -8.442, 24.376], [-16.992, -9.123, 24.376], [-11.507, -5.263, 24.376], [-14.0, -5.944, 24.376], [-16.493, -6.625, 24.376], [-18.986, -7.306, 24.376], [-14.997, -10.939, 24.376], [-11.008, -2.765, 24.376], [-13.501, -3.446, 24.376], [-15.994, -4.128, 24.376], [-12.006, -7.761, 24.376], [-19.485, -9.804, 24.376], [-9.014, -4.582, 24.376]]}, "structure_relaxed_by_DFT": {"cell_angstrom": [[-6.482, 2.952, 0.0], [-6.482, -8.855, 0.0], [0.0, 0.0, 42.66]], "elements": ["O", "O", "O", "O", "Ti", "Ti", "Ti", "Ti", "Ti", "Ti", "Ti", "Ti", "O", "O", "O", "O", "O", "O", "O", "O", "O", "O", "O", "O", "O", "O", "O", "O", "Ti", "Ti", "Ti", "Ti", "Ti", "Ti", "Ti", "Ti", "O", "O", "O", "O", "O", "O", "O", "O", "O", "O", "O", "O", "O", "O", "O", "O", "Ti", "Ti", "Ti", "Ti", "Ti", "Ti", "Ti", "Ti", "O", "O", "O", "O", "O", "O", "O", "O", "O", "O", "O", "O", "O", "O", "O", "O", "Ti", "Ti", "Ti", "Ti", "Ti", "Ti", "Ti", "Ti", "O", "O", "O", "O", "O", "O", "O", "O", "O", "O", "O", "O", "O", "O", "O", "O", "Ti", "Ti", "Ti", "Ti", "Ti", "Ti", "Ti", "Ti", "O", "O", "O", "O", "O", "O", "O", "O", "O", "O", "O", "O", "O", "O", "O", "O", "Ti", "Ti", "Ti", "Ti", "Ti", "Ti", "Ti", "Ti", "O", "O", "O", "O", "O", "O", "O", "O", "O", "O", "O", "O", "O", "O", "O", "O", "Ti", "Ti", "Ti", "Ti", "Ti", "Ti", "Ti", "Ti", "O", "O", "O", "O", "O", "O", "O", "O", "O", "O", "O", "O", "Zn", "Zn", "Zn", "Zn", "Zn", "Zn", "Zn", "Zn", "Zn", "Zn", "Zn", "Zn", "Zn", "Zn", "Zn", "Zn", "Zn", "Zn", "Zn", "Zn", "Zn", "Zn", "Zn", "Zn", "Zn", "Zn", "Zn", "Zn", "Zn", "Zn", "Zn", "Zn", "Zn", "Zn", "Zn", "Zn", "Zn", "Zn", "Zn", "Zn", "Zn", "Zn", "Zn", "Zn", "Zn", "Zn", "Zn", "Zn", "Zn", "Zn", "Zn", "Zn"], "positions_angstrom": [[-9.734, -5.955, 5.454], [-9.734, -3.003, 5.454], [-3.252, -0.052, 5.456], [-9.734, -0.051, 5.455], [-6.493, -5.954, 6.947], [-6.493, -3.004, 6.947], [-0.011, -0.052, 6.947], [-6.493, -0.05, 6.948], [-9.736, -4.479, 6.516], [-9.733, -1.527, 6.517], [-3.251, 1.424, 6.517], [-9.736, 1.425, 6.518], [-11.755, -4.479, 6.609], [-11.755, -1.527, 6.61], [-5.273, 1.424, 6.61], [-11.755, 1.425, 6.61], [-7.713, -4.479, 6.609], [-7.714, -1.527, 6.609], [-1.232, 1.425, 6.609], [-7.713, 1.425, 6.61], [-9.734, -5.955, 8.003], [-9.734, -3.003, 8.002], [-3.253, -0.051, 8.004], [-9.734, -0.051, 8.004], [-6.498, -5.952, 21.768], [-6.501, -2.997, 21.769], [-0.015, -0.051, 21.769], [-6.498, -0.049, 21.77], [-9.737, -5.954, 23.011], [-9.742, -2.999, 23.003], [-3.254, -0.051, 23.125], [-9.742, -0.047, 23.121], [-6.5, -4.475, 22.936], [-6.5, -1.524, 22.938], [-0.014, 1.428, 22.935], [-6.496, 1.428, 22.938], [-8.453, -4.475, 23.052], [-8.454, -1.518, 23.064], [-1.97, 1.424, 23.054], [-8.453, 1.424, 23.063], [-11.026, -4.476, 23.052], [-11.027, -1.52, 23.054], [-4.544, 1.422, 23.063], [-11.026, 1.432, 23.062], [-6.499, -5.952, 24.329], [-6.492, -3.001, 24.33], [-0.024, -0.047, 24.33], [-6.5, -0.048, 24.336], [-9.735, -5.958, 25.018], [-9.746, -2.991, 25.018], [-3.242, -0.059, 25.048], [-9.757, -0.032, 25.049], [-6.501, -5.95, 26.12], [-6.496, -3.0, 26.12], [-0.023, -0.045, 26.12], [-6.5, -0.047, 26.125], [-9.742, -4.481, 26.322], [-9.744, -1.556, 26.348], [-3.258, 1.446, 26.354], [-9.74, 1.42, 26.47], [-11.758, -4.473, 26.439], [-11.75, -1.524, 26.462], [-5.277, 1.435, 26.433], [-11.755, 1.426, 26.476], [-7.724, -4.476, 26.441], [-7.725, -1.528, 26.436], [-1.25, 1.432, 26.462], [-7.729, 1.434, 26.476], [-9.761, -5.934, 27.54], [-9.723, -3.012, 27.539], [-3.322, -0.011, 27.59], [-9.681, -0.077, 27.592], [-3.257, -5.954, 18.526], [-3.257, -3.003, 18.528], [3.227, -0.05, 18.526], [-3.256, -0.049, 18.528], [-6.497, -5.952, 19.717], [-6.499, -2.999, 19.718], [-0.012, -0.05, 19.717], [-6.498, -0.048, 19.719], [-3.258, -4.457, 19.764], [-3.257, -1.525, 19.84], [3.225, 1.425, 19.733], [-3.253, 1.407, 19.771], [-5.238, -4.478, 19.798], [-5.238, -1.526, 19.799], [1.245, 1.427, 19.796], [-5.237, 1.426, 19.795], [-7.758, -4.477, 19.795], [-7.757, -1.526, 19.794], [-1.274, 1.427, 19.797], [-7.756, 1.426, 19.798], [-3.256, -5.952, 21.081], [-3.257, -3.001, 21.081], [3.224, -0.05, 21.08], [-3.255, -0.049, 21.081], [-0.014, -5.954, 15.264], [-0.014, -3.003, 15.265], [6.468, -0.051, 15.263], [-0.014, -0.051, 15.264], [-3.257, -5.952, 16.445], [-3.258, -2.998, 16.487], [3.231, -0.052, 16.448], [-3.251, -0.053, 16.493], [-0.021, -4.477, 16.534], [-0.008, -1.526, 16.534], [6.466, 1.426, 16.532], [-0.01, 1.426, 16.532], [-1.978, -4.479, 16.539], [-1.979, -1.527, 16.541], [4.504, 1.425, 16.536], [-1.978, 1.426, 16.537], [-4.532, -4.479, 16.537], [-4.531, -1.527, 16.54], [1.95, 1.425, 16.535], [-4.531, 1.426, 16.538], [-0.014, -5.954, 17.808], [-0.014, -3.002, 17.808], [6.468, -0.05, 17.807], [-0.014, -0.05, 17.808], [3.228, -5.952, 12.006], [3.228, -3.004, 12.006], [9.71, -0.049, 12.001], [3.228, -0.052, 12.002], [-0.015, -5.954, 13.345], [-0.013, -3.002, 13.346], [6.469, -0.05, 13.344], [-0.011, -0.051, 13.345], [3.228, -4.472, 13.219], [3.23, -1.534, 13.2], [9.709, 1.441, 13.197], [3.228, 1.429, 13.18], [1.246, -4.479, 13.277], [1.247, -1.526, 13.276], [7.728, 1.425, 13.276], [1.248, 1.425, 13.275], [-1.273, -4.479, 13.275], [-1.272, -1.527, 13.277], [5.209, 1.425, 13.274], [-1.272, 1.426, 13.276], [3.228, -5.956, 14.56], [3.228, -3.002, 14.56], [9.71, -0.053, 14.556], [3.228, -0.051, 14.556], [6.47, -5.955, 8.741], [6.47, -3.003, 8.741], [12.952, -0.051, 8.741], [6.47, -0.051, 8.74], [3.229, -5.954, 9.834], [3.229, -3.003, 9.834], [9.711, -0.051, 9.831], [3.229, -0.052, 9.831], [6.47, -4.479, 10.128], [6.47, -1.527, 10.127], [12.952, 1.425, 10.128], [6.47, 1.425, 10.127], [4.516, -4.479, 9.996], [4.515, -1.527, 9.996], [10.997, 1.425, 9.996], [4.515, 1.425, 9.995], [1.942, -4.479, 9.996], [1.942, -1.527, 9.996], [8.424, 1.425, 9.995], [1.943, 1.425, 9.995], [6.47, -5.955, 11.302], [6.47, -3.003, 11.301], [12.951, -0.051, 11.301], [6.47, -0.051, 11.301], [-15.534, -9.433, 29.515], [-17.982, -10.242, 30.09], [-12.426, -6.399, 30.044], [-14.957, -7.056, 30.183], [-17.523, -7.751, 30.175], [-20.044, -8.401, 30.043], [-9.524, -3.154, 29.556], [-11.963, -3.895, 30.045], [-14.474, -4.566, 30.077], [-16.925, -5.377, 29.509], [-12.999, -8.874, 30.053], [-14.012, -2.052, 30.036], [-9.968, -5.754, 29.554], [-14.478, -8.462, 32.466], [-16.956, -9.153, 32.437], [-11.467, -5.285, 32.424], [-13.977, -5.942, 32.464], [-16.482, -6.62, 32.44], [-18.989, -7.306, 32.446], [-15.0, -10.946, 32.421], [-10.972, -2.795, 32.419], [-13.484, -3.446, 32.44], [-15.988, -4.12, 32.394], [-11.97, -7.769, 32.439], [-19.478, -9.807, 32.444], [-9.011, -4.579, 32.404], [-15.488, -9.524, 34.79], [-17.981, -10.205, 34.79], [-12.496, -6.345, 34.79], [-14.989, -7.026, 34.79], [-17.482, -7.708, 34.79], [-19.975, -8.389, 34.79], [-9.505, -3.166, 34.79], [-11.998, -3.847, 34.79], [-14.491, -4.529, 34.79], [-16.984, -5.21, 34.79], [-12.995, -8.843, 34.79], [-13.992, -2.031, 34.79], [-10.003, -5.664, 34.79], [-14.491, -8.464, 37.16], [-16.984, -9.146, 37.16], [-11.499, -5.286, 37.16], [-13.992, -5.967, 37.16], [-16.485, -6.648, 37.16], [-18.978, -7.329, 37.16], [-14.989, -10.962, 37.16], [-11.0, -2.788, 37.16], [-13.493, -3.469, 37.16], [-15.986, -4.15, 37.16], [-11.998, -7.783, 37.16], [-19.477, -9.827, 37.16], [-9.006, -4.604, 37.16]]}, "notes_on_the_results": {"warnings": ["The energies of rutile's (110) slabs swing between odd and even numbers of layers. The work to part is 0.57 J/m² on six layers and 0.65 on seven, and thicker slabs weren't tried under this film."], "why_null": "work_to_part_before_sides_relax_J_per_m2, work_to_part_by_PET_MAD_J_per_m2 and given_back_as_sides_relax_J_per_m2 weren't calculated for the slabs that give the work to part. Values of electron_barrier_with_HSE06_edges_eV and barrier_range_over_the_middle_atoms_eV that aren't known to be sound are left out."}, "run_times": ["search of a film's placings with PET-MAD (124 atoms): 98 s on 16 vCPUs (AMD EPYC).", "r²SCAN+rVV10 relaxation of a slab, 5 runs (52 to 124 atoms): 59 to 521 s each on 16 vCPUs (AMD EPYC, Intel Xeon).", "r²SCAN+rVV10 relaxation of a joined cell, 2 runs (196 to 220 atoms): 900 to 1,004 s each on 32 vCPUs (AMD EPYC, Intel Xeon).", "r²SCAN+rVV10 relaxation of a bare slab, 2 runs (144 atoms): 136 to 359 s each on 16 vCPUs (AMD EPYC).", "r²SCAN+rVV10 relaxation of a bare film in the DFT code, 4 runs (52 atoms): 94 to 197 s each on 16 vCPUs (AMD EPYC, Intel Xeon).", "r²SCAN+rVV10 relaxation of a bare slab, 2 runs (168 atoms): 88 to 282 s each on 32 vCPUs (AMD EPYC)."]}